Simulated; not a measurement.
{"formula": "K2Cd(CN)4", "space_group": "Fd-3m", "property": "relaxed structure and ground state", "method": {"name": "B3LYP", "program": "dft", "in_general": "The crystal is relaxed with density functional theory in a plane-wave PAW code, using B3LYP, a hybrid functional that was fitted to molecules, with a fifth of exact exchange, with spin. DFT starts from a learned potential's guess (PET-MAD or PET-OMat) where that lies near the starting structure, and from the starting structure too where the guess goes far. A few collinear magnetic orders are tried wherever a moment survives, and the relaxation keeps the starting symmetry unless such an order lowers it. All this is at 0 K, for perfectly ordered crystals, without zero-point energy, spin–orbit coupling, a Hubbard U or long-range dispersion forces. Here r²SCAN relaxes each crystal first and searches its magnetic orders. B3LYP then relaxes it again on a coarser k-mesh, and its energy is corrected to the usual mesh by the change that r²SCAN shows between the two. In HSE06, where we tested it, that leaves an error of about 2 meV per atom in an insulator, and up to 20 in a metal. Where both functionals give a crystal no moments and a gap of over 0.15 eV, and r²SCAN shows that the coarser mesh displaces its structure, that is corrected in the same way."}, "values": {"volume_Å3_per_atom": 25.4, "density_g_per_cm3": 1.75, "formation_energy_eV_per_atom": -0.193, "band_gap_eV": 8.07, "least_direct_gap_eV": 8.15, "magnetic_order": "none"}, "structure": {"origin_choice": 2, "cell": {"a": 13.074}, "sites": [["K", "16c", 0, 0, 0], ["Cd", "8b", 0.375, 0.375, 0.375], ["C", "32e", 0.2762, 0.2762, 0.2762], ["N", "32e", 0.2251, 0.2251, 0.2251]], "relaxed_in": "B3LYP", "starting_structure": "a calculated one from the Materials Project", "before_relaxation": {"space_group": "Fd-3m", "origin_choice": 2, "cell": {"a": 13.063}, "sites": [["K", "16c", 0, 0, 0], ["Cd", "8b", 0.375, 0.375, 0.375], ["C", "32e", 0.2767, 0.2767, 0.2767], ["N", "32e", 0.2249, 0.2249, 0.2249]]}}, "notes_on_the_results": {"notes": ["Relaxed K₂Cd(CN)₄: space group Fd-3m, 22 atoms in the primitive cell, 25.40 Å³ per atom, 1.75 g/cm³", "Neighbours: K has 6 N at 2.98 Å [KN₆ octahedron, angles 77 to 103°]. Cd has 4 C at 2.24 Å [CdC₄ tetrahedron]. C has 1 N at 1.16 Å and 1 Cd at 2.24 Å (N–C–Cd 180°). N has 1 C at 1.16 Å and 3 K at 2.98 Å.", "Formation energy: −0.193 eV per atom, from bcc K (space group Im-3m), hcp Cd (space group P6_3/mmc), graphite (space group P6_3/mmc) and N₂ molecules.", "Magnetism: no moments.", "r²SCAN had relaxed the crystal to 24.21 Å³ per atom.", "Band gap (B3LYP): 8.07 eV, indirect, from X to Γ. The least direct gap is 8.15 eV, at X. On this structure r²SCAN's gap is 6.58 eV, and its least direct gap is 6.65 eV."]}, "run_times": {"this_calculation": ["The learned potential PET-MAD, first guess at the structure, which DFT may not use (22 atoms): 13 s on 4 vCPUs (AMD EPYC).", "r²SCAN single point, 4 runs (22 atoms): from 8 s (2×2×2 k-mesh) to 43 s (16 k-points, spin-polarised) on 4 vCPUs (Intel Xeon), summing to 77 s.", "r²SCAN relaxation (22 atoms, 16 k-points, 4 steps): 15 s on 4 vCPUs (Intel Xeon).", "B3LYP relaxation (22 atoms, 2×2×2 k-mesh, 5 steps): 29 s on 16 vCPUs (AMD EPYC).", "r²SCAN single point with band energies, 2 runs (22 atoms, 16 k-points): 5 s (bands at 18 k-points) and 9 s (bands at 22 k-points) on 16 vCPUs (AMD EPYC).", "B3LYP single point (22 atoms, 2×2×2 k-mesh): 8 s on 16 vCPUs (AMD EPYC).", "Together these used 21 vCPU-minutes."]}}